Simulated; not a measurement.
{"formula": "Nb2Pt3", "space_group": "Immm", "property": "orbital make-up of the electronic states", "method": {"name": "r²SCAN, with Löwdin's projections of the states", "program": "our DFT code", "known_error": "In our tests on 61 crystals, our DFT code and VASP agreed within 0.05 eV on a centre and 1 point on a share nine times in ten, but another choice of orbitals often changes a share by 10 to 60% of itself, and typically moves a centre by 0.1 eV, or by 0.3 for an early metal's d and 0.7 for a metal's p."}, "notes": ["Our DFT code projects the states on free atoms' orbitals, made orthogonal by Löwdin's method, and our own script averages over energy, so counts and shares are approximate.", "A shell's centre is the mean energy of the middle 80% of its filled states, over all its element's atoms, and its marks are the means around their 10% and 90% points. Its count includes its share of the bonds, so a formally empty shell has one too.", "Energies are from the Fermi level, and states are counted down to −12 eV, or −17 for Nb 4d. A shell may have gaps between its marks, so its centre is a mean and needn't be a level. Weight in a distant band can pull a mark far out, and the centre too.", "Densities of states are of both spins, and are converged to about 5%, except beside narrow peaks and in dips. Those at the Fermi level are averaged over about 0.1 eV, so beside a steep edge they take in its tail.", "The rest of the states lies in shells that aren't named, such as most elements' outer s, or in no orbital, as between the atoms. Most metals' empty p shells aren't projected on, so their neighbours' counts and shares take in part of that weight.", "These states are calculated without spin–orbit coupling, which would split Pt 5d."], "structure": {"cell": {"a": 2.797, "b": 4.018, "c": 14.283}, "sites": [["Nb", "4i", 0, 0, 0.3934], ["Pt", "2a", 0, 0, 0], ["Pt", "4i", 0, 0, 0.1977]], "relaxed_in": "r²SCAN", "starting_structure": "a calculated one from the Alexandria database"}, "values": {"filled_shells": {"Nb 4d": {"electrons_per_atom": 4.2, "centre_eV": -2.82, "lower_mark_eV": -6.1, "upper_mark_eV": -0.4}, "Pt 5d": {"electrons_per_atom": 8.8, "centre_eV": -3.97, "lower_mark_eV": -6.0, "upper_mark_eV": -1.7}}, "states_at_the_fermi_level_per_eV_per_atom": 0.56, "mean_states_per_eV_per_atom_in_ranges_from_the_fermi_level": {"−1.5 to 0 eV": 0.74, "−0.3 to 0 eV": 0.62, "0 to 0.3 eV": 0.53, "0 to 1.5 eV": 0.66}, "shares_at_the_fermi_level_percent": {"Nb 4d": 60, "Pt 5d": 29, "the rest": 11}, "states_at_the_fermi_level_per_eV_per_atom_of_its_element": {"Nb 4d": 0.84, "Pt 5d": 0.27}}, "ground_state": {"method": "r²SCAN", "program": "our DFT code", "energy_above_hull_meV_per_atom": 21, "magnetic_order": "none"}, "notes_on_the_results": {"notes": ["Within 1.5 eV of the Fermi level the density of states, per eV and atom and averaged over about 0.1 eV, is highest (0.86) at +0.90 eV. Within 1.5 eV of the Fermi level it is lowest (0.51) at +0.30 eV."]}, "run_times": {"this_property": ["Our DFT code, r²SCAN single point with density of states (5 atoms, 13×13×13 k-mesh, 24×24×24 k-mesh for the density of states): 32 s on 16 vCPUs (AMD EPYC)."]}}